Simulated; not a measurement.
{"formula": "Ba4In2O", "space_group": "P-1", "property": "magnetic ground state among collinear orders", "method": {"name": "r²SCAN", "program": "dft", "known_error": "On metals with no moment on V to Ni or in an f shell in our tests, it told rightly whether a magnet has a net moment or is an antiferromagnet in 4 of 7, gave moments to 7 of 18 that have no magnetic order, and made weak magnets' moments several times too large. Its competing phases and elements may have used any of our builds. Put on one zero, their energies agreed within 0.13 meV per atom in nine of ten, but about one magnetic run in fifty ended in another state."}, "notes": ["The moments are spins alone, and a site's is that within a sphere whose radius is about 0.4 of its atom's shortest bond.", "A label such as In2 counts that element's sites, in the structure's order."], "caution": "Some of these results are doubtful; see the notes after them.", "values": {"magnetic_order": "antiferromagnetic", "kind_of_order_is_decided_in_this_method": true, "net_moment_μB_per_formula_unit": 0.0, "site_moments_μB": {"In2": [0.07, -0.07], "In1": [0.04, -0.04]}, "list_of_orders": [{"order": "the ground state's order (spins opposed in all of the In–In pairs at 5.57 Å, half at 5.86 Å and half at 6.04 Å)", "energy_meV_per_magnetic_atom": -8.0}, {"order": "spins opposed in half of the In–In pairs at 5.86 Å and half at 6.04 Å", "energy_meV_per_magnetic_atom": -4.5}, {"order": "spins opposed in none of the In–In pairs at 5.86 Å and all at 6.04 Å", "energy_meV_per_magnetic_atom": -2.2}, {"order": "spins opposed in all of the In–In pairs at 5.86 Å and none at 6.04 Å", "energy_meV_per_magnetic_atom": -1.0}, {"order": "parallel spins", "energy_meV_per_magnetic_atom": 0}]}, "structure": {"cell": {"a": 7.775, "b": 7.996, "c": 9.498, "alpha": 76.17, "beta": 80.86, "gamma": 76.68}, "sites": [["Ba", "2i", 0.0354, 0.2272, 0.1005], ["Ba", "2i", 0.2223, 0.4415, 0.367], ["Ba", "2i", 0.3043, 0.8941, 0.4255], ["Ba", "2i", 0.4427, 0.7857, 0.9237], ["In", "2i", 0.1482, 0.1636, 0.7236], ["In", "2i", 0.3189, 0.4411, 0.75], ["O", "2i", 0.2879, 0.1816, 0.2454]], "relaxed_in": "r²SCAN", "starting_structure": "a calculated one from the Alexandria database"}, "ground_state": {"method": "r²SCAN", "program": "dft", "energy_above_hull_meV_per_atom": 29}, "notes_on_the_results": {"notes": ["By their coarse meshes of k-points, the list's energies can be several meV off.", "The crystal's relaxation began in space group P2_1/m with 14 atoms in the primitive cell, and didn't keep that symmetry.", "Spins are parallel out to 2.91 Å, and opposed in all of the In2–In2 pairs at 5.12 Å and in all of the In1–In2 pairs at 5.57 Å. Each spin is spread over several atoms or lies between them. The spin density's absolute value adds up to 1.20 μB per formula unit, and the moments within atomic spheres, without their signs, to 0.12. The state that counts as parallel spins has a net moment of 1.00 μB per formula unit. DFT often gives a metal weak moments that the real one lacks, so this one's may not be real.", "This is the lowest state found from 23 collinear starts. The list's distances and energies, per In, are from rougher runs with fewer k-points, on the structure relaxed from parallel spins. With the two compared states relaxed and with the full k-points, this state lies 83 meV per In below parallel spins. Most of the moment lies outside the spheres of the atoms that count as magnetic, so these energies aren't couplings between those atoms' spins. The list leaves out the starts that lost their opposed spins, or that were compared only on other k-points, and some higher states.", "This order ends lower than in the list, after a relaxation that strains the crystal by up to 16.4% and shifts atoms by up to 0.80 Å.", "A start with parallel spins that is relaxed from this order's structure ends 6.9 meV per In above it. So the larger difference holds a change of structure, and isn't only a coupling of the spins.", "Another opposed order of its spins, which wasn't relaxed, may lie as low, and would have somewhat different moments and bands."]}}